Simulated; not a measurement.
{"formula": "Ca2CdAsP", "space_group": "Cmc2_1", "property": "orbital make-up of the electronic states", "method": {"name": "r²SCAN+rVV10, with Löwdin's projections of the states", "program": "our DFT code", "known_error": "In our tests on 61 crystals, our DFT code and VASP agreed within 0.05 eV on a centre and 1 point on a share nine times in ten, but another choice of orbitals often changes a share by 10 to 60% of itself, and typically moves a centre by 0.1 eV, or by 0.3 for an early metal's d and 0.7 for a metal's p."}, "notes": ["Our DFT code projects the states on free atoms' orbitals, made orthogonal by Löwdin's method, and our own script averages over energy, so counts and shares are approximate.", "A shell's centre is the mean energy of the middle 80% of its filled states, over all its element's atoms, and its marks are the means around their 10% and 90% points. Its count includes its share of the bonds, so a formally empty shell has one too.", "In our tests against measurement (in arXiv:1505.05245 and arXiv:2007.11150), r²SCAN put the d states of Zn and Cd 1.6 to 3.2 eV too high.", "Energies are from the valence-band top, and states are counted down to −17 eV. A shell may have gaps between its marks, so its centre is a mean and needn't be a level. Weight in a distant band can pull a mark far out, and the centre too.", "The shares of the highest filled and the lowest empty state are means over any states that are degenerate with them. Those within 0.3 eV can differ, since a flatter band nearby can outweigh that state.", "The rest of the states lies in shells that aren't named, such as most elements' outer s, or in no orbital, as between the atoms. At the lowest empty state it is so large that the named shells are a poor description. Most metals' empty p shells aren't projected on, so their neighbours' counts and shares take in part of that weight.", "The empty d shell of Ca is projected on for the shares, and not for the counts.", "The d shell of Ca is wide enough to take in part of the neighbours' states, so its weight in the filled states can be too high.", "The remaining notes are on the crystal's structure and ground state.", "The gap in r²SCAN+rVV10 is typically 20 to 30% too narrow, by our tests."], "structure": {"cell": {"a": 4.227, "b": 16.02, "c": 7.188}, "sites": [["Ca", "4a", 0, 0.0369, 0], ["Ca", "4a", 0, 0.2047, 0.3569], ["Cd", "4a", 0, 0.4009, 0.1644], ["As", "4a", 0, 0.4342, 0.7902], ["P", "4a", 0, 0.1797, 0.763]], "relaxed_in": "r²SCAN+rVV10", "starting_structure": "a calculated one, made by putting other elements into a structure from the Materials Project or the Crystallography Open Database and relaxing it with the learned potential PET-OMat"}, "values": {"filled_shells": {"Cd 4d": {"electrons_per_atom": 10.0, "centre_eV": -8.72, "lower_mark_eV": -9.5, "upper_mark_eV": -8.2}, "As 4s": {"electrons_per_atom": 1.8, "centre_eV": -10.11, "lower_mark_eV": -10.6, "upper_mark_eV": -7.0}, "As 4p": {"electrons_per_atom": 4.9, "centre_eV": -1.78, "lower_mark_eV": -3.8, "upper_mark_eV": -0.7}, "P 3p": {"electrons_per_atom": 4.8, "centre_eV": -1.86, "lower_mark_eV": -3.9, "upper_mark_eV": -0.8}}, "shares_within_0.3_eV_of_the_valence_band_top_percent": {"As 4p": 49, "P 3p": 33, "Ca 3d": 13, "Cd 4d": 2, "the rest": 2}, "shares_within_0.3_eV_of_the_conduction_band_bottom_percent": {"Ca 3d": 61, "P 3p": 4, "As 4p": 4, "As 4s": 1, "Cd 4d": 1, "the rest": 30}, "shares_of_the_highest_filled_state_percent": {"As 4p": 58, "P 3p": 30, "Ca 3d": 8, "Cd 4d": 3, "the rest": 1}, "shares_of_the_lowest_empty_state_percent": {"Ca 3d": 21, "As 4s": 8, "As 4p": 6, "P 3p": 3, "the rest": 61}}, "ground_state": {"method": "r²SCAN+rVV10", "program": "our DFT code", "energy_above_hull_meV_per_atom": 0, "magnetic_order": "none"}, "run_times": {"this_property": ["Our DFT code, r²SCAN+rVV10 single point with density of states, 2 runs (10 atoms, 144 k-points, 1,568-point k-mesh for the density of states): 76 to 91 s each on 16 vCPUs (Intel Xeon).", "Of these, the runs added for the analysis of the shells (methods run: r²SCAN+rVV10) used 24 vCPU-minutes.", "Of these, the runs added for the analysis of the band edges (methods run: r²SCAN+rVV10) used 20 vCPU-minutes.", "A calculation may also rest on runs that weren't added for it."]}}